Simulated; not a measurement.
{"formula": "Ti2Ni5Rh", "space_group": "Pbam", "property": "relaxed structure and formation energy", "method": {"name": "r²SCAN", "program": "dft", "known_error": "On magnetic metals in our tests, it missed measured formation enthalpies by 0.08 eV per atom and volumes by 2% on average. Its competing phases and elements may have used any of our builds. Put on one zero, their energies agreed within 0.13 meV per atom in nine of ten, but about one magnetic run in fifty ended in another state."}, "notes": ["A learned potential took the relaxation's first steps, and DFT finished it. No distortion of lower symmetry was looked for, except any that an order of spins or orbitals brings, so the crystal may be unstable against one.", "The hull is built from a list of measured and predicted phases of these elements, in the same method. Most of those were relaxed by a learned potential and then loosely by DFT, which in a few left the potential's cell as it was.", "In our tests the cohesive energies of 22 transition metals missed by 0.4 eV per atom on average, and a compound carries its elements' errors in proportion.", "The states at the Fermi level are averaged over about 0.1 eV.", "A label such as Ni1 counts that element's sites, in the structure's order.", "The formation energy is relative to ω-Ti (lower in r²SCAN than its usual form), ferromagnetic fcc Ni and fcc Rh.", "Our list of phases has no other structure of this formula, so none was compared."], "caution": "Some of these results are doubtful; see the notes after them.", "values": {"formation_energy_eV_per_atom": -0.506, "energy_above_hull_meV_per_atom": 5, "cohesive_energy_eV_per_atom": 5.26, "band_gap_eV": 0.0, "states_at_fermi_level_per_eV_per_atom": 0.52, "unenhanced_sommerfeld_coefficient_mJ_per_K2_per_mol_of_atoms": 1.24, "density_g_per_cm3": 8.62, "volume_Å3_per_atom": 11.85, "magnetic_order": "ferromagnetic", "kind_of_order_is_decided_in_this_method": false, "net_moment_μB_per_formula_unit": 0.55, "dimensions_of_bonding": 3, "is_polar": false, "nearest_neighbours_Å": {"Ni–Ni": 2.51, "Ti–Ni": 2.51, "Ti–Rh": 2.55}, "neighbours": {"Ti": "10 Ni at 2.51 to 2.62 Å and 2 Rh at 2.55 Å [cuboctahedron]", "Ni1": "6 Ni (2 at 2.54 and 4 at 2.55 Å), 4 Ti at 2.56 Å and 2 Rh at 2.57 Å [cuboctahedron]", "Ni2": "4 Ti (1 at 2.51, 1 at 2.53 and 2 at 2.62 Å), 6 Ni (2 at 2.51 and 4 at 2.55 Å) and 2 Rh at 2.61 Å [cuboctahedron]", "Ni3": "4 Ti (2 at 2.51 and 2 at 2.58 Å), 7 Ni at 2.51 to 2.57 Å and 1 Rh at 2.60 Å [cuboctahedron]", "Rh": "4 Ti at 2.55 Å and 8 Ni (2 at 2.57, 2 at 2.60 and 4 at 2.61 Å) [cuboctahedron]"}, "shortest_distances_of_other_pairs_Å": {"Ti–Ti": 3.59, "Rh–Rh": 3.59}, "lowest_mixture_of_other_formulas": [{"formula": "TiNi3", "space_group": "P6_3/mmc", "share_of_atoms": 0.5, "formation_energy_eV_per_atom": -0.465, "structure_is_from": "the Materials Project"}, {"formula": "TiNi2Rh", "space_group": "P4/mmm", "share_of_atoms": 0.5, "formation_energy_eV_per_atom": -0.556, "structure_is_from": "Alexandria"}], "energy_above_that_mixture_meV_per_atom": 5}, "structure": {"cell": {"a": 5.147, "b": 10.272, "c": 3.587}, "sites": [["Ti", "4g", 0.2477, 0.3741, 0], ["Ni", "2b", 0, 0, 0.5], ["Ni", "4g", 0.2384, 0.1294, 0], ["Ni", "4h", 0.0103, 0.7528, 0.5], ["Rh", "2d", 0, 0.5, 0.5]], "relaxed_in": "r²SCAN", "before_relaxation": {"source": "a calculated one from the Alexandria database", "space_group": "Pbam", "cell": {"a": 5.191, "b": 10.363, "c": 3.637}, "sites": [["Ti", "4g", 0.2487, 0.374, 0], ["Ni", "2b", 0, 0, 0.5], ["Ni", "4g", 0.2399, 0.1293, 0], ["Ni", "4h", 0.0086, 0.7529, 0.5], ["Rh", "2d", 0, 0.5, 0.5]]}}, "notes_on_the_results": {"notes": ["The relaxed crystal is itself among the listed phases, one from Alexandria.", "The magnetic order is undecided, since the lowest states are too close to rank with confidence. DFT often gives a metal weak moments that the real one lacks, so this one's may not be real."]}, "run_times": {"relaxation_and_ground_state": ["The learned potential PET-OMat, first guess at the structure, which DFT may not use (16 atoms): 10 s on 4 vCPUs (AMD EPYC).", "r²SCAN single point, 2 runs (16 atoms): 10 s (180 k-points, light settings) and 15 s (60 k-points, spin-polarised) on 4 vCPUs (AMD EPYC).", "r²SCAN single point, 69 runs: from 7 s (16 atoms, 192 k-points, spin-polarised, light settings) to 90 s (32 atoms, 96 k-points, spin-polarised, light settings) on 16 vCPUs, summing to 33 min.", "r²SCAN relaxation, 2 runs (16 atoms): 16 s (448 k-points, 4 steps) and 21 s (210 k-points, spin-polarised, 5 steps) on 16 vCPUs (AMD EPYC).", "r²SCAN single point with band energies (16 atoms, 448 k-points, bands at 228 k-points, spin-polarised): 41 s on 16 vCPUs (AMD EPYC).", "Together these used 9.3 vCPU-hours."]}}